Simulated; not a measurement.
{"formula": "La3Zn3Ga8", "space_group": "C2/m", "property": "relaxed structure and formation energy", "method": {"name": "r²SCAN", "program": "dft", "known_error": "On alloys and other crystals with few anions or none in our tests, it missed measured formation enthalpies by 0.05 eV per atom and volumes by 1.5% on average. Its competing phases and elements may have used any of our builds. Put on one zero, their energies agreed within 0.13 meV per atom in nine of ten, but about one magnetic run in fifty ended in another state."}, "notes": ["A learned potential took the relaxation's first steps, and DFT finished it. No distortion of lower symmetry was looked for, except any that an order of spins or orbitals brings, so the crystal may be unstable against one.", "The hull is built from a list of measured and predicted phases of these elements, in the same method. Most of those were relaxed by a learned potential and then loosely by DFT, which in a few left the potential's cell as it was.", "The states at the Fermi level are averaged over about 0.1 eV.", "A label such as La1 counts that element's sites, in the structure's order.", "The formation energy is relative to double hcp La, hcp Zn and α-Ga.", "Our list of phases has no other structure of this formula, so none was compared."], "values": {"formation_energy_eV_per_atom": -0.532, "energy_above_hull_meV_per_atom": 84, "cohesive_energy_eV_per_atom": 3.31, "band_gap_eV": 0.0, "states_at_fermi_level_per_eV_per_atom": 0.34, "unenhanced_sommerfeld_coefficient_mJ_per_K2_per_mol_of_atoms": 0.81, "density_g_per_cm3": 6.89, "volume_Å3_per_atom": 20.15, "magnetic_order": "none", "dimensions_of_bonding": 3, "is_polar": false, "nearest_neighbours_Å": {"Zn–Ga": 2.54, "Ga–Ga": 2.62, "La–Ga": 3.16}, "neighbours": {"La1": "12 Ga at 3.25 to 3.57 Å and 4 Zn at 3.33 Å", "La2": "10 Ga at 3.16 to 3.48 Å and 4 Zn at 3.25 Å", "Zn1": "8 Ga (2 at 2.95, 2 at 2.97 and 4 at 3.04 Å) and 4 La at 3.25 Å [cuboctahedron]", "Zn2": "5 Ga (1 at 2.54, 3 at 2.58 and 1 at 2.67 Å) and 4 La (2 at 3.25 and 2 at 3.33 Å)", "Ga1": "4 Zn (2 at 2.58, 1 at 2.67 and 1 at 2.95 Å), 2 Ga at 2.91 Å and 4 La (2 at 3.17, 1 at 3.28 and 1 at 3.45 Å)", "Ga2": "5 Ga (2 at 2.64, 1 at 2.72 and 2 at 2.96 Å), 1 Zn at 2.97 Å and 4 La (2 at 3.17, 1 at 3.32 and 1 at 3.48 Å) [2 more Ga at 3.46 Å]", "Ga3": "1 Zn at 2.54 Å, 4 Ga (1 at 2.62, 2 at 2.64 and 1 at 2.72 Å) and 4 La (2 at 3.25 and 2 at 3.27 Å)", "Ga4": "3 Zn (1 at 2.58 and 2 at 3.04 Å), 5 Ga (1 at 2.62, 2 at 2.91 and 2 at 2.96 Å) and 4 La (1 at 3.16, 1 at 3.21 and 2 at 3.57 Å)"}, "shortest_distances_of_other_pairs_Å": {"Zn–Zn": 3.9}, "lowest_mixture_of_other_formulas": [{"formula": "LaZnGa3", "space_group": "I4mm", "share_of_atoms": 0.536, "formation_energy_eV_per_atom": -0.589, "structure_is_from": "Alexandria"}, {"formula": "LaZn2Ga2", "space_group": "I4/mmm", "share_of_atoms": 0.268, "formation_energy_eV_per_atom": -0.59, "structure_is_from": "Alexandria"}, {"formula": "La3Ga8", "space_group": "Immm", "share_of_atoms": 0.196, "formation_energy_eV_per_atom": -0.727, "structure_is_from": "Alexandria"}], "energy_above_that_mixture_meV_per_atom": 84}, "structure": {"cell": {"a": 16.342, "b": 4.393, "c": 9.818, "beta": 126.81}, "sites": [["La", "2a", 0, 0, 0], ["La", "4i", 0.3165, 0, 0.3183], ["Zn", "2c", 0, 0, 0.5], ["Zn", "4i", 0.3372, 0, 0.7028], ["Ga", "4i", 0.1464, 0, 0.4176], ["Ga", "4i", 0.1494, 0, 0.8761], ["Ga", "4i", 0.3425, 0, 0.9671], ["Ga", "4i", 0.5014, 0, 0.2879]], "relaxed_in": "r²SCAN", "before_relaxation": {"source": "a calculated one from the Alexandria database", "space_group": "C2/m", "cell": {"a": 16.419, "b": 4.414, "c": 9.911, "beta": 126.63}, "sites": [["La", "2a", 0, 0, 0], ["La", "4i", 0.3166, 0, 0.3191], ["Zn", "2c", 0, 0, 0.5], ["Zn", "4i", 0.3375, 0, 0.703], ["Ga", "4i", 0.1463, 0, 0.4185], ["Ga", "4i", 0.1498, 0, 0.8762], ["Ga", "4i", 0.3416, 0, 0.9642], ["Ga", "4i", 0.5, 0, 0.2857]]}}, "notes_on_the_results": {"notes": ["No lower state came from starting with parallel or opposed spins."]}, "run_times": {"relaxation_and_ground_state": ["The learned potential PET-MAD, first guess at the structure, which DFT may not use (14 atoms): 13 s on 4 vCPUs (AMD EPYC).", "r²SCAN single point, 4 runs (14 atoms): from 15 s (135 k-points, light settings) to 24 s (40 k-points, spin-polarised) on 4 vCPUs, summing to 77 s.", "r²SCAN single point, 11 runs: from 7 s (14 atoms, 160 k-points, light settings) to 22 s (14 atoms, 324 k-points) on 16 vCPUs (AMD EPYC), summing to 2.6 min.", "r²SCAN relaxation (14 atoms, 135 k-points, 6 steps): 13 s on 16 vCPUs (AMD EPYC).", "r²SCAN single point with band energies (14 atoms, 160 k-points, bands at 218 k-points): 17 s on 16 vCPUs (AMD EPYC).", "Together these used 56 vCPU-minutes."]}}